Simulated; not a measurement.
{"formula": "BiAlO3", "space_group": "R-3c", "property": "band gap under pressure", "method": {"name": "r²SCAN, from cells of slightly less and more volume with the shape and atoms relaxed, at 0 K", "program": "dft", "known_error": "In our tests of r²SCAN on nine mostly stiff crystals without moments, the gap's dE/d ln V was on average 1.0 eV from the measured one and its dE/dP 7 meV per GPa, though a soft crystal's error per GPa can be many times that."}, "notes": ["The slopes leave out spin–orbit coupling, which can change them.", "The remaining notes are on the crystal's structure and ground state.", "With spin–orbit coupling a gap in r²SCAN is usually too narrow, so it needn't be nearer the real one than the gap without."], "caution": "Some of these results are doubtful; see the notes after them.", "structure": {"cell": {"a": 5.361, "c": 12.957}, "sites": [["Bi", "6a", 0, 0, 0.25], ["Al", "6b", 0, 0, 0], ["O", "18e", 0.4424, 0, 0.25]], "relaxed_in": "r²SCAN", "starting_structure": "a calculated one from the Open Quantum Materials Database"}, "values": {"gap_slope_with_pressure_meV_per_GPa": 7.4, "gap_slope_with_log_volume_eV": -1.47, "least_direct_gap_slope_with_log_volume_eV": -0.42, "hydrostatic_bulk_modulus_GPa": 198}, "ground_state": {"method": "r²SCAN", "program": "dft", "energy_above_hull_meV_per_atom": 83, "band_gap_eV": 2.98, "band_gap_with_spin_orbit_eV": 2.45, "magnetic_order": "none"}, "notes_on_the_results": {"notes": ["With 2% less and more volume (steps of 0.02 in ln V), and the shape and atoms relaxed, the pressure changes by +4.14 and −3.80 GPa, which is a bulk modulus of 198 GPa. Each 1% of volume changes a by 0.32% and c by 0.36%.", "The r²SCAN gap changes by +29 meV when squeezed and by −30 meV when stretched, so dE/d ln V is −1.47 eV and dE/dP is 7.4 meV per GPa.", "The least direct gap changes by +7 meV when squeezed and by −10 meV when stretched, so its dE/d ln V is −0.42 eV and its dE/dP is 2.1 meV per GPa.", "Its elastic constants didn't settle whether the structure is mechanically stable, and these results are for it with its symmetry kept.", "A slope of under 1 eV in the volume is within the method's error, so even its sign is unsure.", "The remaining notes are on the crystal's structure and ground state.", "Another structure of this formula, one built by analogy with a form of BiGaO₃, in space group Pcca, lies 37 meV per atom below the crystal.", "Another structure of this formula, a measured one (COD 4002369) in space group R3c, lies 30 meV per atom below the crystal.", "Without spin–orbit coupling, a wide gap in r²SCAN of an oxide of Bi is typically within about 10% of the measured edge of absorption."]}, "run_times": {"this_property": ["r²SCAN relaxation in a fixed cell, 5 runs (10 atoms, 7×7×7 k-mesh): from 5 s (1 step) to 8 s (3 steps) on 16 vCPUs (Intel Xeon), summing to 32 s.", "r²SCAN single point with band energies, 3 runs (10 atoms, 108 k-points): from 13 s (bands at 35 k-points) to 15 s (bands at 52 k-points) on 4 vCPUs (Intel Xeon), summing to 41 s.", "Together these used 11 vCPU-minutes."]}}